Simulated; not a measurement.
{"formula": "Cs5NaBr6", "space_group": "C2/m", "property": "Bader charges", "method": {"name": "r²SCAN+rVV10, with Bader's analysis of the density", "program": "our DFT code", "known_error": "In our tests on over 100 crystals, our DFT code's and VASP's mean charges of an element differed by 0.01 e in the median, and by about 0.3 e at most, in perchlorates, where our DFT code's match a calculation with all the electrons."}, "notes": ["A Bader charge is not an oxidation state: in a salt it's usually smaller, and in an alloy it also counts how the atoms share the space.", "Our own script averages the atoms' charges, and gives any maximum of the density on a bond between two like atoms of a non-metal or metalloid to those atoms.", "The remaining notes are on the crystal's structure and ground state.", "The gap of a halide in r²SCAN+rVV10 is typically 25 to 35% too narrow, by our tests."], "structure": {"cell": {"a": 8.639, "b": 14.842, "c": 8.553, "beta": 109.68}, "sites": [["Cs", "2a", 0, 0, 0], ["Cs", "4g", 0, 0.3236, 0], ["Cs", "4h", 0, 0.1636, 0.5], ["Na", "2d", 0, 0.5, 0.5], ["Br", "4i", 0.2802, 0, 0.739], ["Br", "8j", 0.2237, 0.3502, 0.7261]], "relaxed_in": "r²SCAN+rVV10", "starting_structure": "a calculated one from the Alexandria database"}, "values": {"mean_charges_e": {"Cs": 0.83, "Na": 0.9, "Br": -0.84}, "mean_basin_volumes_Å3": {"Cs": 40.4, "Na": 11.3, "Br": 48.1}}, "ground_state": {"method": "r²SCAN+rVV10", "program": "our DFT code", "energy_above_hull_meV_per_atom": 70, "magnetic_order": "none"}, "notes_on_the_results": {"notes": ["The basins leave out 3% of the cell, where the density is under 0.001 electrons per bohr³."]}, "run_times": {"this_property": ["Our DFT code, r²SCAN+rVV10 single point with Bader charges (12 atoms, 100 k-points): 19 s on 16 vCPUs (Intel Xeon)."]}}